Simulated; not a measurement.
{"title": "SiH₄(g) → SiH₃* + H*, at an adatom and the nearest rest atom (bare Al and bare N) on AlN(000-1)-2×2 with Al adatoms", "sort": "dissociative adsorption", "process": "epitaxy on AlN from the vapour, or its doping, pretreatment or contamination", "equation": "SiH₄(g) → SiH₃* + H*", "surface": "AlN(000-1)-2×2 with Al adatoms: the face that ends in N, with one adatom over a hollow and one rest atom in each 2×2 unit. It is clean. The site is an adatom and the nearest rest atom (Al and N), which are bare. In the equation, * marks a group on the surface.", "molecules": ["silane"], "series": [{"series": "dissociative adsorption, as the crystal changes (reaction: SiH₄(g) → SiH₃* + H*; face: (000-1)-2×2 with metal adatoms; cover of the other sites: none; site: an adatom and the nearest rest atom)", "what_changes": "the crystal", "here": "AlN, at an adatom and the nearest rest atom (bare Al and bare N)"}, {"series": "dissociative adsorption, as the face changes (reaction: SiH₄(g) → SiH₃* + H*; crystal: AlN; cover of the other sites: none)", "what_changes": "the face", "here": "(000-1)-2×2 with metal adatoms, at an adatom and the nearest rest atom (bare Al and bare N)"}, {"series": "dissociative adsorption, as the reaction changes (crystal: AlN; face: (000-1)-2×2 with metal adatoms; cover of the other sites: none; at an adatom and the nearest rest atom (bare Al and bare N))", "what_changes": "the reaction", "here": "SiH₄(g) → SiH₃* + H*"}], "method": {"slab": "The slab has 8 atomic layers, and was built at the bulk's r²SCAN+rVV10 lattice constants. Its lowest two layers are held, as is the underside's ending of H on three dangling bonds in four and NH₃ on the fourth. The top's reconstruction and cover were chosen, and weren't tested against others. For this record DFT relaxed all but the 45 held atoms of the slab's 120 (Al₅₁N₅₁H₁₈), in a periodic cell of 10.75 by 10.75 Å at 120° (1.00 nm²) that is 27.5 Å high.", "dft": "Plane-wave PAW DFT in our DFT code, with a cutoff of 510 eV (around which the plane waves fade out), a 2×2 mesh of k-points shifted from Γ by 0.5 and 0.5 of a step, Gaussian smearing of 0.02 eV and a dipole correction. Each gas is one molecule in a box, at the same cutoff. Structures were converged on r²SCAN+rVV10's own forces, to 0.03 eV/Å unless a doubt says otherwise, by our optimiser, in which a learned potential only chooses the next point. Each energy is then a single point with a search for lower electronic states, magnetic ones included. The values in HSE06-D3(BJ), rev-vdW-DF2, RPBE and ωB97M-V are such single points on r²SCAN+rVV10's structures, and not those methods' own minima or saddles. RPBE has no dispersion term, so can put a state that dispersion binds, as it does a large adsorbed molecule, far too high.", "search": "Paths were searched with the potential PET-MAD (PET-MAD-S 1.6, learned from r²SCAN without spin), with D3(BJ) added. From 2 choices of reacting atoms it relaxed 95 poses with the bonds half made, tried to climb from 4 of them to saddles, and drove the bonds from 10 other starts, and found 13 paths, repeats included. The choices were of these sorts: SiH₃ goes to the Al adatom and H to the N rest atom; SiH₃ goes to the N rest atom and H to the Al adatom. 2 of the lowest paths were then tried in DFT. The record gives one that runs downhill from the gas if there is one, and otherwise the lowest, preferring those without side reactions. Each saddle has a negative curvature in DFT, and was followed down on both sides. A lower path, or another reaction altogether, may exist. Any barrier between the gas and the path's start wasn't searched for in DFT.", "zero_point_terms": "They are harmonic, from the vibrations of 13 atoms at and around the reacting bonds, with all the others held. Each is for r²SCAN+rVV10's own states, and needn't suit a method whose value is between others.", "warnings": "The optimiser's points go through the program's interface for dynamics, which can warn of a trajectory's energy whenever the search jumps to an unrelated structure. A real change of electronic state at a given structure shows against its single point, and is then listed as a doubt."}, "known_errors": ["This sort of step missed our check against measurements. Against 3 measured activation energies of hydrides' and HCl's sticking on Si(001) and Ge(001), with zero-point terms added and the lowest of our mechanisms for each, r²SCAN+rVV10 was off by 0.33 eV on average (98% of their mean size), and too low in each. On the same structures the error was 0.26 eV (77%) in HSE06-D3(BJ), 0.21 eV (62%) in rev-vdW-DF2, 0.19 eV (57%) in RPBE. An apparent activation energy of sticking is only a rough measure of the saddle's energy from the gas.", "In 94 random steps of this kind, a second search with two to four times the tries found a path more than 0.1 eV lower, or one with no barrier, in 6, where barriers averaged 1.0 eV. Six slower ones hadn't ended, and neither search can find a mechanism that wasn't among its routes.", "On our structures, mostly of non-metals, VASP's single points repeated 133 of r²SCAN+rVV10's barriers to 0.008 eV on average (1% of their mean size), and 159 reaction energies to 0.012 eV (1%). A finer k-mesh moved such values by under 0.01 eV on average (under 1%), and by 0.17 eV at most.", "Energies are electronic ones, extrapolated to no smearing, with no zero-point, thermal or entropy terms and no spin–orbit coupling. They hold for this slab and coverage, and the slab's size wasn't varied for this case."], "doubts": ["Some of these results are doubtful; see the notes after them."], "reacting_bonds": {"site_and_mechanism": "SiH₃ goes to the Al adatom and H to the N rest atom", "bonds_to_form": ["Si121–Al119", "H122–N4"], "bonds_to_break": ["Si121–H122"]}, "outcome": "One saddle was found on the path.", "values": [{"quantity": "barrier", "definition": "The energy of the saddle less that of the path's start.", "eV": {"r²SCAN+rVV10": 0.19, "HSE06-D3(BJ)": 0.15, "rev-vdW-DF2": 0.13, "RPBE": 0.15, "ωB97M-V": 0.33}, "agreement": "The slab's 4 methods with dispersion span 0.20 eV, or 105% of r²SCAN+rVV10's value.", "zero_point_term_to_add_eV": {"r²SCAN+rVV10": -0.1}}, {"quantity": "saddle's energy from the gas", "definition": "The energy of the saddle less that of the reactants apart. It's negative where the saddle lies below the gas's level.", "eV": {"r²SCAN+rVV10": -0.47, "HSE06-D3(BJ)": -0.65, "rev-vdW-DF2": -0.42, "RPBE": -0.02, "ωB97M-V": -0.35}, "agreement": "The slab's 4 methods with dispersion agree on the sign, and span 0.30 eV, or 64% of r²SCAN+rVV10's value.", "zero_point_term_to_add_eV": {"r²SCAN+rVV10": -0.04}}, {"quantity": "reverse barrier", "definition": "The energy of the saddle less that of the path's end.", "eV": {"r²SCAN+rVV10": 2.15, "HSE06-D3(BJ)": 2.22, "rev-vdW-DF2": 2.04, "RPBE": 2.3, "ωB97M-V": 2.31}, "agreement": "The slab's 4 methods with dispersion span 0.27 eV, or 13% of r²SCAN+rVV10's value.", "zero_point_term_to_add_eV": {"r²SCAN+rVV10": -0.15}}, {"quantity": "adsorption energy", "definition": "The energy of the path's start less that of the reactants apart. It's negative where the gas binds, before it reacts. Only places near the reacting sites were searched.", "eV": {"r²SCAN+rVV10": -0.66, "HSE06-D3(BJ)": -0.8, "rev-vdW-DF2": -0.55, "RPBE": -0.17, "ωB97M-V": -0.68}, "agreement": "The slab's 4 methods with dispersion agree on the sign, and span 0.25 eV, or 38% of r²SCAN+rVV10's value. RPBE, without dispersion, has the same sign as r²SCAN+rVV10.", "zero_point_term_to_add_eV": {"r²SCAN+rVV10": 0.07}}, {"quantity": "reaction energy", "definition": "The energy of the path's end less that of the reactants apart. It's negative where the step releases energy. The product is the minimum in which this path ends, and may not be the lowest.", "eV": {"r²SCAN+rVV10": -2.61, "HSE06-D3(BJ)": -2.88, "rev-vdW-DF2": -2.46, "RPBE": -2.32, "ωB97M-V": -2.66}, "agreement": "The slab's 4 methods with dispersion agree on the sign, and span 0.42 eV, or 16% of r²SCAN+rVV10's value. RPBE, without dispersion, has the same sign as r²SCAN+rVV10.", "zero_point_term_to_add_eV": {"r²SCAN+rVV10": 0.11}}, {"quantity": "reaction energy to the lowest product found", "definition": "The same equation's energy, to the lowest product of a separate search over sites and conformers, which a learned potential proposed and DFT relaxed. No path to that product was calculated. This case's series take this value. Its route or site, before it relaxed: SiH₃ goes to the N rest atom and H to the Al adatom. In it N4 is bonded to Si121, Al16, Al13 and Al18; Al119 is bonded to H122, N10, N8 and N5; Si121 is bonded to H123, H125, H124 and N4; H122 is bonded to Al119. It's the lower of the two in r²SCAN+rVV10, but in RPBE the product of the plain reaction energy lies lower.", "eV": {"r²SCAN+rVV10": -3.06, "HSE06-D3(BJ)": -3.36, "rev-vdW-DF2": -2.85, "RPBE": -2.27, "ωB97M-V": -3.28}, "agreement": "The slab's 4 methods with dispersion agree on the sign, and span 0.51 eV, or 17% of r²SCAN+rVV10's value. RPBE, without dispersion, has the same sign as r²SCAN+rVV10."}], "rate_constants": {"about": "log₁₀ of rates in s⁻¹ over one saddle at one site, by harmonic transition-state theory. Each takes its method's energies, and r²SCAN+rVV10's quantum vibrations of the atoms that the zero-point terms cover, with those under 50 cm⁻¹ raised to that. The spread is that of the methods with dispersion. It isn't the whole error, since tunnelling, other paths, anharmonic motion and the other atoms' entropy are left out. None is given where a barrier is too low for the theory, or from a molecule that the method binds by under 3kT. They haven't been checked against measurements, and aren't rates of growth or etching.", "tables": [{"of": "From the gas over the saddle. It's for a free site and an ideal gas at 1 Torr, and holds while adsorbed molecules mostly desorb again. None is given where they would mostly fill the site.", "rates": [{"celsius": 1100, "log10_per_second": {"r²SCAN+rVV10": null, "HSE06-D3(BJ)": null, "rev-vdW-DF2": null, "RPBE": 3.3, "ωB97M-V": 4.5}}, {"celsius": 1350, "log10_per_second": {"r²SCAN+rVV10": null, "HSE06-D3(BJ)": null, "rev-vdW-DF2": null, "RPBE": 3.4, "ωB97M-V": 4.5}}, {"celsius": 1600, "log10_per_second": {"r²SCAN+rVV10": null, "HSE06-D3(BJ)": null, "rev-vdW-DF2": 4.6, "RPBE": 3.5, "ωB97M-V": 4.4}}]}, {"of": "From the path's start over the saddle. The molecule can desorb instead, so this doesn't rank gases by how readily they react.", "rates": [{"celsius": 1100, "log10_per_second": {"r²SCAN+rVV10": 12.2, "HSE06-D3(BJ)": 12.3, "rev-vdW-DF2": null, "RPBE": null, "ωB97M-V": 11.7}}, {"celsius": 1350, "log10_per_second": {"r²SCAN+rVV10": 12.3, "HSE06-D3(BJ)": 12.4, "rev-vdW-DF2": null, "RPBE": null, "ωB97M-V": 11.8}}, {"celsius": 1600, "log10_per_second": {"r²SCAN+rVV10": 12.3, "HSE06-D3(BJ)": 12.4, "rev-vdW-DF2": null, "RPBE": null, "ωB97M-V": 11.9}}]}, {"of": "Backwards from the path's end over the saddle.", "rates": [{"celsius": 1100, "log10_per_second": {"r²SCAN+rVV10": 4.9, "HSE06-D3(BJ)": 4.6, "rev-vdW-DF2": 5.3, "RPBE": 4.3, "ωB97M-V": 4.3}, "spread_in_decades": 1.0}, {"celsius": 1350, "log10_per_second": {"r²SCAN+rVV10": 6.0, "HSE06-D3(BJ)": 5.8, "rev-vdW-DF2": 6.4, "RPBE": 5.5, "ωB97M-V": 5.5}, "spread_in_decades": 0.9}, {"celsius": 1600, "log10_per_second": {"r²SCAN+rVV10": 6.9, "HSE06-D3(BJ)": 6.7, "rev-vdW-DF2": 7.2, "RPBE": 6.4, "ωB97M-V": 6.4}, "spread_in_decades": 0.8}]}]}, "states": {"about": "All of these are r²SCAN+rVV10's, unless a key names another method. An atom's number is its place in the cell, and a bonded neighbour is any atom within about 1.3 times the sum of the covalent radii, which at a saddle can be a mere contact. Energies count from the surface before the step, with any arriving gas far away. An imaginary wavenumber is from DFT's curvature along a direction that the optimiser's model gave, so its size is a lower limit. Stiff vibrations are the harmonic ones above 1300 cm⁻¹, of the atoms around the reacting bonds alone. A slab's gap and edges are those of the whole thin slab at its k-points, surface states and underside included, so they aren't the material's own. Those points omit Γ, so they can overstate even the slab's gap, and serve only to compare states. Where a molecule has no bound empty level, its LUMO is a state of its box. The dipole is the whole cell's, and is positive where its positive end is on top.", "in_order": [{"state": "the surface before the step", "is": "a minimum", "bonded_neighbours_Å": {"N4": "Al16 1.78, Al18 1.78, Al13 1.78", "Al119": "N10 1.86, N5 1.86, N8 1.86"}, "bader_charges_e": {"N4": -2.45, "Al119": 2.3}, "gap_eV": {"r²SCAN+rVV10": 1.77, "HSE06-D3(BJ)": 2.37}, "band_edges_from_the_vacuum_eV": {"r²SCAN+rVV10": {"highest_filled": -4.38, "lowest_empty": -2.61}, "HSE06-D3(BJ)": {"highest_filled": -4.71, "lowest_empty": -2.34}}, "dipole_e_Å": 0.97}, {"state": "the arriving gas", "is": "a molecule of SiH₄", "lengths_Å": {"Si121–H122": 1.48}, "stiff_vibrations_per_cm": [2237, 2242, 2243, 2244], "bonded_neighbours_Å": {"Si121": "H124 1.48, H123 1.48, H122 1.48, H125 1.48", "H122": "Si121 1.48"}, "bader_charges_e": {"Si121": 2.77, "H122": -0.69}, "homo_lumo_gap_eV": {"r²SCAN+rVV10": 8.81, "HSE06-D3(BJ)": 9.0}}, {"state": "the path's start", "is": "a minimum", "energy_eV": -0.66, "lengths_Å": {"Si121–Al119": 2.87, "H122–N4": 2.9, "Si121–H122": 1.47}, "stiff_vibrations_per_cm": [1904, 2202, 2257, 2296], "bonded_neighbours_Å": {"N4": "Al16 1.78, Al13 1.78, Al18 1.78", "Al119": "H123 1.84, N10 1.86, N5 1.86, N8 1.88, Si121 2.87", "Si121": "H125 1.47, H122 1.47, H124 1.49, H123 1.55, Al119 2.87", "H122": "Si121 1.47"}, "bader_charges_e": {"N4": -2.44, "Al119": 2.43, "Si121": 2.75, "H122": -0.65, "sum over the atoms from the gas": -0.06}, "gap_eV": {"r²SCAN+rVV10": 1.7, "HSE06-D3(BJ)": 2.32}, "dipole_e_Å": 1.14, "other_bonds_since_the_reactants": "Al119–H123 formed"}, {"state": "the saddle", "is": "a saddle", "energy_eV": -0.47, "lengths_Å": {"Si121–Al119": 2.81, "H122–N4": 1.59, "Si121–H122": 1.68}, "angles_deg": {"H122–Si121–Al119": 79, "Si121–H122–N4": 170}, "imaginary_wavenumber_per_cm": 756, "stiff_vibrations_per_cm": [1713, 2167, 2177], "bonded_neighbours_Å": {"N4": "Al16 1.81, Al13 1.81, Al18 1.82", "Al119": "H123 1.78, N8 1.89, N5 1.89, N10 1.89, Si121 2.81", "Si121": "H125 1.49, H124 1.49, H123 1.60, H122 1.68, Al119 2.81", "H122": "Si121 1.68"}, "bader_charges_e": {"N4": -2.32, "Al119": 2.44, "Si121": 2.12, "H122": -0.12, "sum over the atoms from the gas": -0.19}, "gap_eV": {"r²SCAN+rVV10": 1.79, "HSE06-D3(BJ)": 2.42}, "dipole_e_Å": 0.84, "other_bonds_since_the_reactants": "Al119–H123 formed"}, {"state": "the path's end", "is": "a minimum", "energy_eV": -2.61, "lengths_Å": {"Si121–Al119": 2.44, "H122–N4": 1.02, "Si121–H122": 4.32}, "stiff_vibrations_per_cm": [2149, 2175, 2176, 3449], "bonded_neighbours_Å": {"N4": "H122 1.02, Al16 1.86, Al13 1.86, Al18 1.89", "Al119": "N10 1.96, N8 1.99, N5 1.99, Si121 2.44", "Si121": "H123 1.49, H125 1.49, H124 1.50, Al119 2.44", "H122": "N4 1.02"}, "bader_charges_e": {"N4": -2.06, "Al119": 2.33, "Si121": 1.38, "H122": 0.37, "sum over the atoms from the gas": -0.34}, "gap_eV": {"r²SCAN+rVV10": 1.79, "HSE06-D3(BJ)": 2.47}, "dipole_e_Å": 0.43}]}, "structures": {"about": "Positions in Å of the reacting groups and the atoms that hold them, with the vacuum along +z. The slab is periodic in its plane, so two bonded atoms may be printed a cell apart. The minima and saddles are r²SCAN+rVV10's.", "the path's start": "N4 4.48 1.56 16.25; N5 1.85 3.21 16.43; N8 4.36 4.65 16.43; N10 1.86 6.10 16.44; Al13 3.64 0.10 15.67; Al16 6.16 1.55 15.67; Al18 3.63 3.02 15.67; Al119 2.68 4.66 17.28; Si121 4.52 4.22 19.44; H122 4.83 2.94 18.78; H123 3.07 4.62 19.07; H124 4.34 4.05 20.91; H125 5.40 5.37 19.15", "the saddle": "N4 4.46 1.58 16.28; N5 1.86 3.20 16.41; N8 4.36 4.64 16.41; N10 1.87 6.08 16.46; Al13 3.63 0.09 15.68; Al16 6.17 1.56 15.68; Al18 3.62 3.05 15.63; Al119 2.71 4.62 17.33; Si121 3.76 2.82 19.21; H122 4.18 2.08 17.77; H123 2.96 4.20 19.03; H124 2.75 2.19 20.11; H125 4.82 3.39 20.10", "the path's end": "N4 4.47 1.57 16.26; N5 1.86 3.20 16.42; N8 4.36 4.65 16.43; N10 1.86 6.09 16.43; Al13 3.60 0.04 15.65; Al16 6.22 1.56 15.65; Al18 3.57 3.12 15.66; Al119 2.68 4.67 17.50; Si121 2.73 4.52 19.93; H122 4.46 1.58 17.28; H123 1.38 4.55 20.56; H124 3.35 3.23 20.38; H125 3.53 5.60 20.59"}, "notes_on_the_results": {"doubts": ["Another proposed path, which might be lower, came to nothing in DFT. It reacted in another way first."]}, "run_times": ["relaxations with the learned potential PET-MAD and D3(BJ) (120 atoms): 26 s on 8 vCPUs (Intel Xeon).", "search for the step's paths with the learned potential PET-MAD and D3(BJ) (125 atoms): 1,568 s on 16 vCPUs (AMD EPYC).", "r²SCAN+rVV10 relaxation in our DFT code, with the learned potential PET-MAD choosing the steps, 4 runs (120 to 125 atoms): 33 to 134 s each on 16 vCPUs (AMD EPYC).", "r²SCAN+rVV10 single point in our DFT code, with a search for lower electronic states, 7 runs (120 to 125 atoms): 56 to 248 s each on 16 vCPUs (AMD EPYC, Intel Xeon).", "r²SCAN+rVV10 relaxation of a molecule in our DFT code, with the learned potential PET-MAD choosing the steps (5 atoms): 19 s on 8 vCPUs (AMD EPYC).", "r²SCAN+rVV10 single point of a molecule in our DFT code, with a search for lower electronic states (5 atoms): 20 s on 8 vCPUs (AMD EPYC).", "r²SCAN+rVV10 search for saddles and their ends in our DFT code, with the learned potential PET-MAD choosing the steps (125 atoms): 2,726 s on 16 vCPUs (Intel Xeon).", "rev-vdW-DF2 single point of a molecule in our DFT code, with a search for lower electronic states (5 atoms): 10 s on 8 vCPUs (AMD EPYC).", "RPBE single point of a molecule in our DFT code, with a search for lower electronic states (5 atoms): 6 s on 8 vCPUs (AMD EPYC).", "HSE06-D3(BJ) single point of a molecule in our DFT code, with a search for lower electronic states (5 atoms): 15 s on 8 vCPUs (AMD EPYC).", "ωB97M-V single point of a molecule in our DFT code, with a search for lower electronic states (5 atoms): 37 s on 8 vCPUs (AMD EPYC).", "rev-vdW-DF2 single point in our DFT code, with a search for lower electronic states, 2 runs (120 to 125 atoms): 41 to 56 s each on 16 vCPUs (AMD EPYC).", "RPBE single point in our DFT code, with a search for lower electronic states, 2 runs (120 to 125 atoms): 39 to 44 s each on 16 vCPUs (AMD EPYC).", "HSE06-D3(BJ) single point in our DFT code, with a search for lower electronic states (120 atoms): 15 s on one H200.", "ωB97M-V single point in our DFT code, with a search for lower electronic states (120 atoms): 41 s on one H200.", "rev-vdW-DF2 single points on 3 structures in our DFT code, with a search for lower electronic states (125 atoms): 274 s on 16 vCPUs (Intel Xeon).", "RPBE single points on 3 structures in our DFT code, with a search for lower electronic states (125 atoms): 386 s on 16 vCPUs (Intel Xeon).", "HSE06-D3(BJ) single points on 3 structures in our DFT code, with a search for lower electronic states (125 atoms): 69 s on one H100.", "ωB97M-V single points on 3 structures in our DFT code, with a search for lower electronic states (125 atoms): 120 s on one H100.", "r²SCAN+rVV10 force constants by finite differences in our DFT code, 4 runs (120 to 125 atoms): 282 to 1,622 s each on 16 vCPUs (AMD EPYC, Intel Xeon).", "r²SCAN+rVV10 force constants by finite differences in our DFT code (5 atoms): 48 s on 8 vCPUs (AMD EPYC).", "search for the lowest product with the learned potential PET-MAD and D3(BJ) (125 atoms): 448 s on 16 vCPUs (AMD EPYC).", "HSE06-D3(BJ) single point in our DFT code, with a search for lower electronic states (125 atoms): 17 s on one H100.", "ωB97M-V single point in our DFT code, with a search for lower electronic states (125 atoms): 1,572 s on 16 vCPUs (AMD EPYC)."]}